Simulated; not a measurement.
{"formula": "Y2FeC4", "space_group": "Ibam", "property": "altermagnetism and spin splitting", "method": {"name": "r²SCAN", "program": "dft", "known_error": "Its classing of a given order agreed with a second analysis for all 137 antiferromagnets in our tests, so it is as sure as the calculated order and structure."}, "notes": ["The remaining notes are on the crystal's structure and ground state.", "r²SCAN puts the magnetic metals Cr, Fe and Co too low in energy beside many of their compounds, so one that has been made can seem unstable, most of all where that element is among its competing phases."], "caution": "The crystal's structure or ground state is in some doubt; see the notes after the results.", "structure": {"cell": {"a": 7.451, "b": 9.663, "c": 5.008}, "sites": [["Y", "8j", 0.1579, 0.356, 0], ["Fe", "4a", 0, 0, 0.25], ["C", "8j", 0.1638, 0.6286, 0], ["C", "8j", 0.1648, 0.0777, 0]], "relaxed_in": "r²SCAN", "starting_structure": "a calculated one from the Materials Project"}, "values": {"is_altermagnet": false, "largest_spin_moment_within_a_sphere_μB": 0.51}, "ground_state": {"method": "r²SCAN", "program": "dft", "energy_above_hull_meV_per_atom": 6, "magnetic_order": "antiferromagnetic"}, "notes_on_the_results": {"notes": ["In the calculated order, spins are parallel out to 5.01 Å, and opposed in half of the Fe–Fe pairs at 6.10 Å and in half at 6.60 Å. The real crystal's pattern can be another.", "It isn't an altermagnet, since a translation takes one spin's atoms to the other's, which makes the two spins' bands the same at every k-point. None of the orders that were searched is one.", "The remaining notes are on the crystal's structure and ground state.", "DFT often gives a metal weak moments that the real one lacks, so this one's may not be real."]}}